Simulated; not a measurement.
{"formula": "SiO2", "space_group": "P2_1/c", "property": "effective masses", "method": {"name": "r²SCAN without spin–orbit coupling or phonons, as the bare bands' conductivity masses, averaged over each edge's carriers at 300 K", "program": "The DFT code and BoltzTraP2 26.3.1", "known_error": "We have no test on bands as narrow as its holes', whose masses depend strongly on the functional, and whose real carriers often hop as small polarons, while in our tests the electrons' masses of 12 semiconductors were 8% off HSE06's."}, "notes": ["A carrier's mass is the harmonic mean over directions.", "The distance to the next band is the least at one k-point, among the states within 0.1 eV of the edge.", "Coordinates of k are in the reciprocal axes of the conventional cell.", "The remaining notes are on the crystal's structure and ground state.", "A crystal with this formula and space group has been made, but this one began from another, predicted structure, and needn't have the same arrangement of atoms.", "The gap in r²SCAN is typically 20 to 30% too narrow, by our tests."], "caution": "The crystal's structure or ground state is in some doubt; see the notes after the results.", "values": {"electron_mass_mₑ": 0.56, "electron_masses_by_direction_mₑ": {"at 3° from a": 0.54, "along b": 0.56, "at 3° from the normal to the ab plane": 0.57}, "electron_density_of_states_mass_mₑ": 0.55, "effective_density_of_conduction_states_at_300_K_per_cm3": 1e+19, "conduction_bottom_at": "Γ", "distance_to_the_next_conduction_band_eV": 1.91, "hole_mass_mₑ": 14, "hole_masses_by_direction_mₑ": {"at 7° from the normal to the ab plane": 8.4, "along b": 14, "at 7° from a": 35}, "hole_density_of_states_mass_mₑ": 21, "effective_density_of_valence_states_at_300_K_per_cm3": 2.4e+21, "valence_top_at": "near k = (0.5, 0, −0.42)", "distance_to_the_next_valence_band_eV": 0.0}, "measured": ["Measured on SiO2 (amorphous): electron mass 0.5 m_e (film, tunnelling effective mass, thermally grown thin oxide, Fowler-Nordheim tunnelling)."], "structure": {"cell": {"a": 5.102, "b": 8.171, "c": 9.377, "beta": 119.96}, "sites": [["Si", "4e", 0.1559, 0.2502, 0.105], ["Si", "4e", 0.2126, 0.6023, 0.2521], ["O", "4e", 0.0063, 0.1174, 0.1704], ["O", "4e", 0.0789, 0.7062, 0.0839], ["O", "4e", 0.2403, 0.0873, 0.7168], ["O", "4e", 0.4582, 0.1737, 0.118]], "relaxed_in": "r²SCAN", "starting_structure": "a calculated one from the Materials Project"}, "ground_state": {"method": "r²SCAN", "program": "dft", "energy_above_hull_meV_per_atom": 9, "magnetic_order": "none"}, "notes_on_the_results": {"notes": ["The remaining notes are on the crystal's structure and ground state.", "The crystal lies 9 meV per atom above another structure of this formula, a measured one (COD 9005017) in space group P3_221."]}, "run_times": {"this_property": ["r²SCAN single point with band energies, 5 runs (24 atoms, 36 k-points): from 8 s (bands at 320 k-points) to 14 s (bands at 292 k-points) on 16 vCPUs, summing to 59 s.", "r²SCAN single point with band energies (24 atoms, 36 k-points, bands at 1 k-point): 10 s on 4 vCPUs (Intel Xeon).", "BoltzTraP2, band interpolation and Boltzmann transport (24 atoms, 9 bands, 565 irreducible k-points): 5 s on 4 vCPUs (AMD EPYC).", "Together these used 17 vCPU-minutes."]}}